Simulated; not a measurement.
{"formula": "TaPd2", "space_group": "Immm", "property": "lattice thermal conductivity", "of": {"temperature_K": 600}, "method": {"name": "the phonons' Boltzmann equation with three-phonon, four-phonon and isotope scattering but none by electrons, and wave-like tunnelling between branches, on forces from r²SCAN", "program": "The DFT code, phono3py 4.13 and FourPhonon 1.3, with our own scripts for the force constants", "known_error": "In our test on six metals, against the lattice's part in published calculations that have the electrons' scattering, three came within 15% and three were about 2 to 4 times too high, and four carbides and nitrides that we checked for their high values were 4 to 9 times too high."}, "notes": ["The conductivity is a mean over directions, for the perfect lattice as it is at 0 K, whether or not that survives to this temperature.", "The force constants were fitted to the forces in 114 randomly displaced supercells, without the long-range forces of Born charges, which need a gap.", "In r²SCAN the crystal has no gap, or one of under 0.1 eV. Heat that electrons carry, which is most of a good metal's, is left out, and so is their scattering of phonons. In our test, InAs, InSb and black phosphorus, whose calculated gaps are under 0.1 eV, came within 13% of their measured conductivities. Cu, TiC and θ-TaN came within 15% of the lattice's part in published calculations that have that scattering, but W was 4 times as high. Al was about 2 to 3.5 times as high as published even without it.", "The strongest bonds set the cubic forces' share, which says little of a loosely held atom.", "The carriers' medians are weighted by the heat that each mode carries, and that of the free path needn't be the product of the other two. These medians follow whichever modes still carry the heat, so more scattering can raise them.", "Branches are counted from the lowest at each wavevector.", "The phonons' mesh has 5,474 wavevectors, and a listed mode's share of the heat is that of all its equivalent wavevectors together. The modes nearest Γ also stand for the longer waves that the mesh misses, so their shares, and those of the lowest frequencies, depend on the mesh.", "Tunnelling between branches is in the conductivity, and is left out of the shares of the heat and of the medians. Tunnelling isn't calculated again for any figure in grains, with one isotope or without four-phonon scattering.", "The grains' walls are taken to scatter every phonon.", "The heat capacity and the diffusivity too are the vibrations' alone.", "The supercells' electrons are smeared by 0.2 eV, which weakens any anomaly that comes from the Fermi surface.", "Wavevectors q are in the reciprocal axes of the conventional cell.", "The values leave out spin–orbit coupling."], "caution": "The crystal's structure or ground state is in some doubt; see the notes after the results.", "structure": {"cell": {"a": 2.881, "b": 3.83, "c": 8.447}, "sites": [["Ta", "2a", 0, 0, 0], ["Pd", "4i", 0, 0, 0.335]], "relaxed_in": "r²SCAN", "starting_structure": "a measured one from the Crystallography Open Database"}, "values": {"conductivity_W_per_m_K": 5.0, "conductivity_by_axis_W_per_m_K": {"a": 5.5, "b": 5.4, "c": 4.2}, "isotopically_pure_conductivity_W_per_m_K": 5.1, "conductivity_in_100_nm_grains_W_per_m_K": 4.3, "lattice_thermal_diffusivity_mm2_per_s": 1.9, "isochoric_heat_capacity_MJ_per_m3_K": 2.64, "heat_carriers": {"median_free_path_nm": 6.9, "median_speed_km_per_s": 2.2, "median_lifetime_ps": 3.4, "percent_of_heat_capacity_that_carries_half_the_heat": 6.2}, "frequency_below_which_heat_is_carried_cm-1": {"50%": 89, "90%": 147}, "percent_of_heat_by_frequency_cm-1": {"0 to 40": 17, "40 to 60": 11, "60 to 80": 15, "80 to 100": 15, "100 to 120": 14, "120 to 140": 13, "140 to 160": 9, "160 to 180": 3, "over 180": 2}, "percent_of_heat_by_branch": {"1": 24, "2": 19, "3": 27, "4": 10, "5": 7, "6": 7, "7 to 9": 7}, "modes_that_carry_the_most_heat": [{"branch": 3, "at": "q = (0, 1/17, 0)", "equivalent_wavevectors": 2, "frequency_cm-1": 24, "speed_km_per_s": 4.6, "lifetime_ps": 95, "percent_of_heat": 2.5}, {"branch": 3, "at": "q = (1/23, 0, 1/7)", "equivalent_wavevectors": 4, "frequency_cm-1": 34, "speed_km_per_s": 4.5, "lifetime_ps": 32, "percent_of_heat": 1.5}, {"branch": 3, "at": "q = (0, 0, 1/7)", "equivalent_wavevectors": 2, "frequency_cm-1": 28, "speed_km_per_s": 5.0, "lifetime_ps": 31, "percent_of_heat": 1.1}, {"branch": 3, "at": "q = (1/23, 1/17, 1/7)", "equivalent_wavevectors": 8, "frequency_cm-1": 46, "speed_km_per_s": 4.9, "lifetime_ps": 9.3, "percent_of_heat": 0.9}, {"branch": 3, "at": "q = (1/23, 0, 0)", "equivalent_wavevectors": 2, "frequency_cm-1": 23, "speed_km_per_s": 4.5, "lifetime_ps": 34, "percent_of_heat": 0.8}, {"branch": 3, "at": "q = (0, 1/17, 1/7)", "equivalent_wavevectors": 4, "frequency_cm-1": 40, "speed_km_per_s": 5.1, "lifetime_ps": 14, "percent_of_heat": 0.8}, {"branch": 3, "at": "q = (1/23, 1/17, 0)", "equivalent_wavevectors": 4, "frequency_cm-1": 37, "speed_km_per_s": 5.1, "lifetime_ps": 11, "percent_of_heat": 0.6}, {"branch": 3, "at": "q = (0, 2/17, 0)", "equivalent_wavevectors": 2, "frequency_cm-1": 47, "speed_km_per_s": 4.4, "lifetime_ps": 28, "percent_of_heat": 0.5}], "heat_capacity_weighted_anharmonic_linewidth_percent_of_frequency": 2.0, "cubic_forces_at_classical_thermal_displacements_percent_of_harmonic": 21, "four_phonon_percent_of_heat_carrying_phonons_scattering": 14, "tunnelling_percent_of_conductivity": 3}, "ground_state": {"method": "r²SCAN", "program": "dft", "energy_above_hull_meV_per_atom": 0, "magnetic_order": "none"}, "notes_on_the_results": {"notes": ["The conductivity would be 21% higher without four-phonon scattering, and 5% lower in the relaxation-time approximation.", "Our own correction for the longest sound waves, which phono3py's mesh samples poorly, gives 5% of the conductivity.", "A separate calculation of its harmonic spectrum, by frozen waves, found no imaginary mode at its own wavevectors.", "The remaining notes are on the crystal's structure and ground state.", "Learned potentials relaxed some other structures of this formula and put them higher, and DFT didn't calculate them, so one may still be lower."]}, "run_times": {"this_property": ["Drawing of randomly displaced supercells: 1 s on 4 vCPUs (Intel Xeon).", "r²SCAN single point, 104 runs: from 9 s (21 atoms, 45 k-points) to 61 s (30 atoms, 108 k-points) on 16 vCPUs, summing to 41 min.", "r²SCAN single point, 14 runs (18 atoms, 60 k-points): 23 to 78 s each on 4 vCPUs, summing to 15 min.", "phono3py and FourPhonon, phonon Boltzmann transport with three-phonon scattering and randomly sampled four-phonon processes, after a fit of force constants to given forces (3 atoms, 5,474 three-phonon q-points): 6.4 min on 16 vCPUs (AMD EPYC).", "Together these used 14 vCPU-hours."]}}